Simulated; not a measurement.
{"formula": "Bi2Si3O9", "space_group": "P6_3/m", "property": "point defect", "of": {"defect": "interstitial O"}, "method": {"name": "HSE06 supercell at one k-point, with the atoms held where r²SCAN left them after a search in PBEsol, and corrected for its size", "program": "VASP 6.6.1, with our DFT code for the band gap and the permittivities, and pydefect 0.10.1 for the correction", "known_error": "This sort of defect wasn't checked systematically, but donors' levels deeper than 0.1 eV were 0.3 eV from measured ones on average, and anion vacancies' 0.5 eV; it binds localised holes less deeply than our study in r²SCAN, by up to 2 eV in the widest gaps."}, "notes": ["Charges from 0 to −2 were calculated, in a supercell of 84 atoms whose images lie 9.5 Å apart. There, at one mean-value k-point, away from Γ, VASP relaxed eleven defect structures with PBEsol, and then, with r²SCAN, the best at each charge that the defect held. A relaxation stops, often at its first step in the second functional, once it is predicted to gain under 4 meV more in the first or 8 meV in the second, and that gain is counted. One that runs out of steps may have up to 50 meV left. The size correction (after Kumagai and Oba) uses a static permittivity of 7.3 to 11.1 by axis.", "Each charge's spin was chosen at a k-point that splits degenerate levels, and in PBEsol unless another came close there, so a higher one may be the true one. Only its likeliest places were calculated, so a lower one may have been missed. Only the nearest neighbours are listed, so longer bonds may be left out.", "In such a compound of Bi, HSE06's gap may be too wide as well as too narrow, and the levels' depths err with it.", "The remaining notes are on the crystal's structure and ground state.", "With spin–orbit coupling a gap in r²SCAN is usually too narrow, so it needn't be nearer the real one than the gap without."], "caution": "Some of these results are doubtful; see the notes after them.", "structure": {"cell": {"a": 6.844, "c": 9.51}, "sites": [["Bi", "4f", "1/3", "2/3", 0.0252], ["Si", "6h", 0.2793, 0.0653, 0.25], ["O", "6h", 0.0565, 0.8102, 0.25], ["O", "12i", 0.0787, 0.6632, 0.6086]], "relaxed_in": "r²SCAN", "starting_structure": "a calculated one from the Materials Project"}, "values": {"host_band_gap_eV": 5.09, "stable_charges": [0, -1, -2], "further_charges_may_be_stable": true, "transition_levels": [{"charges": "0/-1", "above_valence_band_eV": 1.7, "below_conduction_band_eV": 3.38}, {"charges": "-1/-2", "above_valence_band_eV": 2.35, "below_conduction_band_eV": 2.73}]}, "ground_state": {"method": "r²SCAN", "program": "our DFT code", "energy_above_hull_meV_per_atom": 3, "magnetic_order": "none"}, "notes_on_the_results": {"notes": ["VASP then ran HSE06 on four of the defect's structures and on the perfect cell, with the atoms held. Those are the states that were stable in r²SCAN or might become so, and the hybrid hasn't tested any other charge. The valence-band top is the perfect cell's highest level, moved by r²SCAN's step from its k-point to the true top, and the gap of 5.1 eV is HSE06's by our DFT code. These values leave out spin–orbit coupling, which narrows the ground state's gap by 0.31 eV.", "As the Fermi level rises through the gap, the defect's charge goes from 0 to −1, then −2. (0/−1) lies 1.70 eV above the valence-band top and 3.38 eV below the conduction-band bottom. (−1/−2) lies 2.35 eV above the valence-band top and 2.73 eV below the conduction-band bottom. No positive state was found to be stable in the gap.", "Counting from the valence-band top, the study from r²SCAN's energies, in the same gap, has (0/−1) unsettled at 1.63 eV; (−1/−2) at 2.69 eV. That study's energy at a charge of −1 isn't plain r²SCAN's, whose self-interaction tends to spread a carrier. The trapped hole's energy is taken from its orbital, as calculated in the same structure without that carrier.", "At a charge of −2, it has 3 Si at 1.83 Å. At a charge of −1, with one unpaired electron and 43% of the atoms' spin on one O, it has 2 Bi at 2.11 Å. At a charge of 0, it has 2 Bi at 2.09 Å.", "With self-interaction taken out, the study in r²SCAN traps a hole 2.69 eV from the valence-band top, at a charge of −1. Methods can differ by half an eV or more on such a carrier, even on one structure.", "No run was made at a positive charge, since the search stops where PBEsol shows no level of the defect's own for more holes, so such a state isn't ruled out.", "The remaining notes are on the crystal's structure and ground state.", "Without spin–orbit coupling, a wide gap in r²SCAN of an oxide of Bi is typically within about 10% of the measured edge of absorption."]}, "run_times": {"this_property": ["Our DFT code, r²SCAN single point (28 atoms, 48 k-points): 11 s on 4 vCPUs (AMD EPYC).", "Our DFT code, r²SCAN single point (28 atoms, 144 k-points): 8 s on 16 vCPUs (AMD EPYC).", "Our DFT code, HSE06 single point (28 atoms, 18 k-points): 41 s on 16 vCPUs (AMD EPYC).", "Our DFT code, r²SCAN single point with band energies (28 atoms, 75 k-points, bands at 4 k-points): 20 s on 4 vCPUs (AMD EPYC).", "Our DFT code, r²SCAN DFPT Γ-point phonons, permittivity and Born charges with their ground state (28 atoms, 48 k-points, further k-points of its own for the field's response): 85 s on 16 vCPUs (Intel Xeon).", "pydefect, finite-size charge corrections, 16 runs: 2 to 5 s each on 4 vCPUs, summing to 42 s.", "Its runs, timed or not, include those on the perfect crystal, and the semilocal search for the defect's structures."]}}